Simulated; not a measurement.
{"formula": "MgRh2RuO6", "space_group": "R3", "property": "Bader charges", "method": {"name": "r²SCAN, with Bader's analysis of the density", "program": "our DFT code", "known_error": "In our tests on over 100 crystals, our DFT code's and VASP's mean charges of an element differed by 0.01 e in the median, and by about 0.3 e at most, in perchlorates, where our DFT code's match a calculation with all the electrons."}, "notes": ["A Bader charge is not an oxidation state: in a salt it's usually smaller, and in an alloy it also counts how the atoms share the space.", "Our own script averages the atoms' charges, and gives any maximum of the density on a bond between two like atoms of a non-metal or metalloid to those atoms.", "The remaining notes are on the crystal's structure and ground state.", "r²SCAN can choose the wrong magnetic order, or give one to a crystal that really has none."], "caution": "The crystal's structure or ground state is in some doubt; see the notes after the results.", "values": {"mean_charges_e": {"Mg": 1.76, "Rh": 1.37, "Ru": 1.83, "O": -1.06}, "mean_basin_volumes_Å3": {"Mg": 4.5, "Rh": 11.9, "Ru": 10.7, "O": 11.0}}, "structure": {"cell": {"a": 5.099, "c": 13.978}, "sites": [["Mg", "3a", 0, 0, 0], ["Rh", "3a", 0, 0, 0.1978], ["Rh", "3a", 0, 0, 0.7021], ["Ru", "3a", 0, 0, 0.5087], ["O", "9b", 0.0007, 0.698, 0.6024], ["O", "9b", 0.0069, 0.3148, 0.1047]], "relaxed_in": "r²SCAN", "starting_structure": "a calculated one from the Alexandria database"}, "ground_state": {"method": "r²SCAN", "program": "our DFT code", "energy_above_hull_meV_per_atom": 40, "magnetic_order": "ferromagnetic"}, "notes_on_the_results": {"notes": ["The remaining notes are on the crystal's structure and ground state.", "A distortion to a lower symmetry strains the crystal by up to 1.1% and shifts atoms by up to 0.04 Å, which is averaged out in the structure that is given.", "Without a U, the gap in r²SCAN of a compound with moments on an open d shell can be several times too narrow.", "The ground state leaves out spin–orbit coupling, which is strong on Ru, and can change or remove the moments, and with them the order and any gap."]}, "run_times": {"this_property": ["Our DFT code, r²SCAN single point with Bader charges (10 atoms, 392 k-points, spin-polarised): 48 s on 16 vCPUs (AMD EPYC)."]}}